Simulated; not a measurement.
{"formula": "LiCaAlF6", "space_group": "P-31c", "property": "the elastic constants, and the bulk, shear and Young's moduli, in a hybrid", "method": {"name": "small strains in a hybrid, starting from the crystal as relaxed in r²SCANh", "program": "dft", "run_in": "r²SCANh", "as_run": ["The DFT code strained the relaxed crystal in r²SCANh. Its stresses are corrected for a coarse k-mesh by runs of r²SCAN."], "in_general": "The crystal is strained slightly along each independent direction, in the hybrid that relaxed it and its own magnetic order. Each cell's atoms are relaxed on a coarse k-mesh, and r²SCAN's change of stress on a fine one corrects for that, except in a magnetic or correlated insulator, or where a strain nearly closes r²SCAN's gap. The moduli are Hill's means at 0 K. The DFT code relaxes the crystal and each strained cell's atoms, and gives the stresses. Our own scripts combine them and fit the constants."}, "notes": ["The DFT code strained the relaxed crystal in r²SCANh. Its stresses are corrected for a coarse k-mesh by runs of r²SCAN."], "values": {"bulk_modulus_in_GPa": 75, "shear_modulus_in_GPa": 40, "Young's_modulus_in_GPa": 101}, "structure": {"cell": {"a": 4.977, "c": 9.649}, "sites": [["Li", "2c", "1/3", "2/3", 0.25], ["Ca", "2b", 0, 0, 0], ["Al", "2d", "2/3", "1/3", 0.25], ["F", "12i", 0.0288, 0.3757, 0.6436]], "relaxed_in": "r²SCANh", "starting_structure": "a measured one from the Crystallography Open Database"}, "notes_on_the_results": {"notes": ["Elastic constants in GPa (atoms relaxed under strains of about 1%, x along a and y in the plane of a and b): C₁₁ = 125, C₁₂ = 45.9, C₁₃ = 55.0, C₃₃ = 114, C₄₄ = 54.4, C₁₅ = 20.1.", "A polycrystal, by Hill's mean: bulk modulus 75.2 GPa, shear modulus 39.6 GPa, Young's modulus 101 GPa, Poisson's ratio 0.28.", "Held at the hybrid's lattice and not its own, and with its atoms relaxed, r²SCAN gives a bulk modulus of 76.2 GPa and a shear modulus of 39.3 GPa."]}, "run_times": {"this_calculation": ["r²SCAN relaxation in a fixed cell for the elastic constants, 5 runs (18 atoms, 108 k-points): from 5 s (3 steps) to 21 s (4 steps) on 16 vCPUs, summing to 51 s.", "r²SCANh relaxation in a fixed cell for the elastic constants, 4 runs (18 atoms, 32 k-points, 3 steps): 14 to 26 s each on 16 vCPUs, summing to 75 s.", "r²SCAN single point for the elastic constants, 8 runs (18 atoms): from 8 s (32 k-points) to 16 s (108 k-points) on 4 vCPUs (Intel Xeon), summing to 97 s.", "Together these used 40 vCPU-minutes."]}}